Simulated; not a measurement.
{"series": "Ions by the loss of X from Ti(OH)X, in the gas", "what_changes": "the ligand X", "about": "These values are gathered from the members' own records, and the series may have further members that aren't given here. A pair of members is compared in the methods that have both. The methods disagree on it if two put it in opposite orders, each by more than any stated margin, and it's otherwise too close to tell if one is within that margin. Signs are counted likewise. A percentage is null where the mean size is within the margin. Agreement between methods doesn't show that they're right.", "quantities": [{"quantity": "the threshold at 0 K of dissociative attachment, with the electron on what is lost, in eV", "methods_and_checks": ["A threshold is the least energy that an electron has to bring for the parts at rest, with no barrier or resonance calculated, and a negative one means that the step gives out energy. Single points in PySCF, in a triple-zeta basis with diffuse functions (quadruple zeta for CCSD(T)), on ωB97X-D3(BJ) structures, with a shared spin–orbit shift and, unless the value is vertical, zero-point energy. A member may never have been made. Each ion has the lowest form that any start reached. Other isomers weren't searched for, and may lie lower. Thresholds of attachment aren't checked against measurements."], "members": [{"member": "e⁻ + TiCp(OH) → Ti(OH) + Cp⁻ (X = Cp)", "note": "The doublet of Ti(OH) lies too close to its quartet to be sure of its spin.", "ωB97M-V": 2.75, "PBE0-D3(BJ)": 2.71, "r²SCAN-D4": 2.7, "B2GP-PLYP-D3(BJ)": 2.83, "CCSD(T)": 3.04}, {"member": "e⁻ + TiF(OH) → Ti(OH) + F⁻ (X = F)", "note": "The doublet of Ti(OH) lies too close to its quartet to be sure of its spin.", "ωB97M-V": 3.23, "PBE0-D3(BJ)": 3.21, "r²SCAN-D4": 3.31, "B2GP-PLYP-D3(BJ)": 3.3, "CCSD(T)": 3.44}, {"member": "e⁻ + TiCl(OH) → Ti(OH) + Cl⁻ (X = Cl)", "note": "The doublet of Ti(OH) lies too close to its quartet to be sure of its spin.", "ωB97M-V": 1.61, "PBE0-D3(BJ)": 1.59, "r²SCAN-D4": 1.62, "B2GP-PLYP-D3(BJ)": 1.76, "CCSD(T)": 1.83}, {"member": "e⁻ + Ti(NMe2)(OH) → Ti(OH) + NMe2⁻ (X = NMe2, dimethylamido)", "note": "The doublet of Ti(OH) lies too close to its quartet to be sure of its spin.", "ωB97M-V": 3.07, "PBE0-D3(BJ)": 3.09, "r²SCAN-D4": 3.13, "B2GP-PLYP-D3(BJ)": 3.24, "CCSD(T)": 3.39}], "agreement": {"margin": 0.05, "all methods": {"on_each_member's_sign": {"agree": 4, "disagree": 0}, "on_each_pair's_order": {"agree": 5, "disagree": 0, "too_close_to_tell": 1}}, "PBE0-D3(BJ) against ωB97M-V": {"on_each_member's_sign": {"agree": 4, "disagree": 0}, "on_each_pair's_order": {"agree": 6, "disagree": 0}, "mean_difference": -0.015, "mean_absolute_difference_as_percent_of_the_mean_size": 0.9, "mean_absolute_difference_in_changes_between_members_as_percent_of_their_mean_size": 3.5}, "r²SCAN-D4 against ωB97M-V": {"on_each_member's_sign": {"agree": 4, "disagree": 0}, "on_each_pair's_order": {"agree": 6, "disagree": 0}, "mean_difference": 0.025, "mean_absolute_difference_as_percent_of_the_mean_size": 1.9, "mean_absolute_difference_in_changes_between_members_as_percent_of_their_mean_size": 8.5}, "B2GP-PLYP-D3(BJ) against ωB97M-V": {"on_each_member's_sign": {"agree": 4, "disagree": 0}, "on_each_pair's_order": {"agree": 6, "disagree": 0}, "mean_difference": 0.118, "mean_absolute_difference_as_percent_of_the_mean_size": 4.4, "mean_absolute_difference_in_changes_between_members_as_percent_of_their_mean_size": 7.1}, "CCSD(T) against ωB97M-V": {"on_each_member's_sign": {"agree": 4, "disagree": 0}, "on_each_pair's_order": {"agree": 5, "disagree": 0, "too_close_to_tell": 1}, "mean_difference": 0.26, "mean_absolute_difference_as_percent_of_the_mean_size": 9.8, "mean_absolute_difference_in_changes_between_members_as_percent_of_their_mean_size": 7.7}}}, {"quantity": "the threshold at 0 K of dissociative ionisation, in eV", "methods_and_checks": ["A threshold is the least energy that an electron has to bring for the parts at rest, with no barrier or resonance calculated, and a negative one means that the step gives out energy. Single points in PySCF, in a triple-zeta basis with diffuse functions (quadruple zeta for CCSD(T)), on ωB97X-D3(BJ) structures, with a shared spin–orbit shift and, unless the value is vertical, zero-point energy. A member may never have been made. Each ion has the lowest form that any start reached. Other isomers weren't searched for, and may lie lower. The check that follows covers only the members that are marked as within it. On 16 measured thresholds of dissociative ionisation (of halomethanes, three hydrides and three carbonyls), ωB97M-V is off by a mean of 0.25 eV (2.1%), which passes the limit of 3% that was set beforehand, as do its trends."], "members": [{"member": "e⁻ + TiCp(OH) → Ti(OH)⁺ + Cp + 2 e⁻ (X = Cp)", "note": "ωB97M-V is 0.45 eV from CCSD(T) for this value, so the main value is unsure. In PBE0-D3(BJ) and r²SCAN-D4, Ti(OH)⁺ slid away from the electronic state that it started in.", "ωB97M-V": 10.87, "PBE0-D3(BJ)": 10.88, "r²SCAN-D4": 10.82, "B2GP-PLYP-D3(BJ)": 11.1, "CCSD(T)": 11.33}, {"member": "e⁻ + TiF(OH) → Ti(OH)⁺ + F + 2 e⁻ (X = F)", "note": "In PBE0-D3(BJ) and r²SCAN-D4, Ti(OH)⁺ slid away from the electronic state that it started in.", "ωB97M-V": 12.91, "PBE0-D3(BJ)": 12.87, "r²SCAN-D4": 13.03, "B2GP-PLYP-D3(BJ)": 13.08, "CCSD(T)": 13.26}, {"member": "e⁻ + TiCl(OH) → Ti(OH)⁺ + Cl + 2 e⁻ (X = Cl)", "note": "In PBE0-D3(BJ) and r²SCAN-D4, Ti(OH)⁺ slid away from the electronic state that it started in.", "ωB97M-V": 11.54, "PBE0-D3(BJ)": 11.55, "r²SCAN-D4": 11.62, "B2GP-PLYP-D3(BJ)": 11.69, "CCSD(T)": 11.83}, {"member": "e⁻ + Ti(NMe2)(OH) → Ti(OH)⁺ + NMe2 + 2 e⁻ (X = NMe2, dimethylamido)", "note": "ωB97M-V is 0.49 eV from CCSD(T) for this value, so the main value is unsure. In PBE0-D3(BJ) and r²SCAN-D4, Ti(OH)⁺ slid away from the electronic state that it started in.", "ωB97M-V": 9.88, "PBE0-D3(BJ)": 9.93, "r²SCAN-D4": 9.96, "B2GP-PLYP-D3(BJ)": 10.13, "CCSD(T)": 10.37}], "agreement": {"margin": 0.05, "all methods": {"on_each_member's_sign": {"agree": 4, "disagree": 0}, "on_each_pair's_order": {"agree": 6, "disagree": 0}}, "PBE0-D3(BJ) against ωB97M-V": {"on_each_member's_sign": {"agree": 4, "disagree": 0}, "on_each_pair's_order": {"agree": 6, "disagree": 0}, "mean_difference": 0.0075, "mean_absolute_difference_as_percent_of_the_mean_size": 0.2, "mean_absolute_difference_in_changes_between_members_as_percent_of_their_mean_size": 2.8}, "r²SCAN-D4 against ωB97M-V": {"on_each_member's_sign": {"agree": 4, "disagree": 0}, "on_each_pair's_order": {"agree": 6, "disagree": 0}, "mean_difference": 0.0575, "mean_absolute_difference_as_percent_of_the_mean_size": 0.7, "mean_absolute_difference_in_changes_between_members_as_percent_of_their_mean_size": 5.2}, "B2GP-PLYP-D3(BJ) against ωB97M-V": {"on_each_member's_sign": {"agree": 4, "disagree": 0}, "on_each_pair's_order": {"agree": 6, "disagree": 0}, "mean_difference": 0.2, "mean_absolute_difference_as_percent_of_the_mean_size": 1.8, "mean_absolute_difference_in_changes_between_members_as_percent_of_their_mean_size": 3.7}, "CCSD(T) against ωB97M-V": {"on_each_member's_sign": {"agree": 4, "disagree": 0}, "on_each_pair's_order": {"agree": 6, "disagree": 0}, "mean_difference": 0.397, "mean_absolute_difference_as_percent_of_the_mean_size": 3.5, "mean_absolute_difference_in_changes_between_members_as_percent_of_their_mean_size": 7.3}}}, {"quantity": "the threshold at 0 K of dissociative attachment, with the electron on what remains, in eV", "methods_and_checks": ["A threshold is the least energy that an electron has to bring for the parts at rest, with no barrier or resonance calculated, and a negative one means that the step gives out energy. Single points in PySCF, in a triple-zeta basis with diffuse functions (quadruple zeta for CCSD(T)), on ωB97X-D3(BJ) structures, with a shared spin–orbit shift and, unless the value is vertical, zero-point energy. A member may never have been made. Each ion has the lowest form that any start reached. Other isomers weren't searched for, and may lie lower. Thresholds of attachment aren't checked against measurements."], "members": [{"member": "e⁻ + TiCp(OH) → Ti(OH)⁻ + Cp (X = Cp)", "ωB97M-V": 3.73, "PBE0-D3(BJ)": 3.8, "r²SCAN-D4": 3.81, "B2GP-PLYP-D3(BJ)": 3.93, "CCSD(T)": 3.94}, {"member": "e⁻ + TiF(OH) → Ti(OH)⁻ + F (X = F)", "ωB97M-V": 5.77, "PBE0-D3(BJ)": 5.79, "r²SCAN-D4": 6.02, "B2GP-PLYP-D3(BJ)": 5.91, "CCSD(T)": 5.87}, {"member": "e⁻ + TiCl(OH) → Ti(OH)⁻ + Cl (X = Cl)", "ωB97M-V": 4.4, "PBE0-D3(BJ)": 4.47, "r²SCAN-D4": 4.6, "B2GP-PLYP-D3(BJ)": 4.52, "CCSD(T)": 4.44}, {"member": "e⁻ + Ti(NMe2)(OH) → Ti(OH)⁻ + NMe2 (X = NMe2, dimethylamido)", "ωB97M-V": 2.74, "PBE0-D3(BJ)": 2.85, "r²SCAN-D4": 2.95, "B2GP-PLYP-D3(BJ)": 2.96, "CCSD(T)": 2.98}], "agreement": {"margin": 0.05, "all methods": {"on_each_member's_sign": {"agree": 4, "disagree": 0}, "on_each_pair's_order": {"agree": 6, "disagree": 0}}, "PBE0-D3(BJ) against ωB97M-V": {"on_each_member's_sign": {"agree": 4, "disagree": 0}, "on_each_pair's_order": {"agree": 6, "disagree": 0}, "mean_difference": 0.0675, "mean_absolute_difference_as_percent_of_the_mean_size": 1.6, "mean_absolute_difference_in_changes_between_members_as_percent_of_their_mean_size": 2.8}, "r²SCAN-D4 against ωB97M-V": {"on_each_member's_sign": {"agree": 4, "disagree": 0}, "on_each_pair's_order": {"agree": 6, "disagree": 0}, "mean_difference": 0.185, "mean_absolute_difference_as_percent_of_the_mean_size": 4.4, "mean_absolute_difference_in_changes_between_members_as_percent_of_their_mean_size": 5.3}, "B2GP-PLYP-D3(BJ) against ωB97M-V": {"on_each_member's_sign": {"agree": 4, "disagree": 0}, "on_each_pair's_order": {"agree": 6, "disagree": 0}, "mean_difference": 0.17, "mean_absolute_difference_as_percent_of_the_mean_size": 4.1, "mean_absolute_difference_in_changes_between_members_as_percent_of_their_mean_size": 3.7}, "CCSD(T) against ωB97M-V": {"on_each_member's_sign": {"agree": 4, "disagree": 0}, "on_each_pair's_order": {"agree": 6, "disagree": 0}, "mean_difference": 0.148, "mean_absolute_difference_as_percent_of_the_mean_size": 3.5, "mean_absolute_difference_in_changes_between_members_as_percent_of_their_mean_size": 7.3}}}]}